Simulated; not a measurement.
{"formula": "Ca2MnIr2", "space_group": "C2/c", "property": "Mössbauer parameters", "of": {"nucleus": "193Ir"}, "method": {"name": "r²SCAN", "program": "dft", "known_error": "These runs use the DFT code's usual PAW data, as the ground state did."}, "notes": ["The hyperfine field rests on the calculated magnetic order, leaves out its orbital and dipolar parts, which can be as large, and isn't given as a value. It has hardly been tested at this nucleus, and may be several times off.", "Spin–orbit coupling is left out, which can move the gradients at and beside Ir. In our tests it moved some heavy elements' by next to nothing, and Bi's in Bi₂Se₃ by over half.", "The gradients are those of the magnetic state, whose order, uneven filling of the orbitals or slight distortion can give a site a gradient or an asymmetry that the structure's symmetry forbids.", "A range runs over a site's atoms, which the magnetic state makes differ.", "The remaining notes are on the crystal's structure and ground state.", "r²SCAN can give a metal moments that are too large, or that the real one lacks, and can choose the wrong order."], "values": {"sites": {"Ir": {"isomer_shift_mm_per_s": 1.91, "quadrupole_splitting_mm_per_s": -3.28, "Vzz_1e21_V_per_m2": -20.5, "asymmetry": {"from": 0.43, "to": 0.48}, "Vzz_axis": "towards a neighbouring Ir", "contact_hyperfine_field_T": null}}}, "structure": {"cell": {"a": 9.603, "b": 5.714, "c": 7.775, "beta": 101.87}, "sites": [["Ca", "8f", 0.1493, 0.1335, 0.1471], ["Mn", "4e", 0, 0.5915, 0.25], ["Ir", "8f", 0.1336, 0.3576, 0.5032]], "relaxed_in": "r²SCAN", "starting_structure": "a calculated one from the Alexandria database"}, "ground_state": {"method": "r²SCAN", "program": "dft", "energy_above_hull_meV_per_atom": 0, "magnetic_order": "ferrimagnetic"}, "notes_on_the_results": {"notes": ["The parameters are for atoms at rest. Velocities are for the γ ray of 73 keV. The splitting has the sign of eQVzz, for the ground level's tabulated quadrupole moment Q of +751 mb (Stone, IAEA, INDC(NDS)-0833, 2021).", "At Ir the calculation gives a contact hyperfine field of −2.0 to +3.8 T, counted as positive along the crystal's net spin moment.", "By Löwdin's projections in the DFT code, Ir's d orbitals hold 8.24 electrons, and dxy + dx²−y² − (dxz + dyz)/2 − dz² is +0.23, with z along the axis of Vzz. These counts move charge from anions to cations, so they compare only between sites with like neighbours, and to about 0.03 electron. A positive imbalance makes Vzz more positive, but uneven p orbitals, which aren't counted, often outweigh it.", "The isomer shift is against Ir metal, from the density at the nucleus by a straight line that is fitted to the measured shifts of 7 sites. So few sites make the known error itself unsure, and five of them are complex ions, which we calculated in salts of our own choice."]}, "run_times": {"this_property": ["r²SCAN single point with electric field gradients (10 atoms, 2,025 k-points, spin-polarised): 8.2 min on 16 vCPUs (Intel Xeon).", "r²SCAN single point with electric field gradients on a coarser k-mesh as a check (10 atoms, 968 k-points, spin-polarised): 4.2 min on 16 vCPUs (Intel Xeon).", "r²SCAN single point (10 atoms, 480 k-points, spin-polarised): 2.0 min on 16 vCPUs (Intel Xeon).", "Together these used 3.8 vCPU-hours."]}}